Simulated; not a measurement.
{"formula": "Pt2Si", "space_group": "I4/mmm", "property": "dilute substitutional solute", "of": {"solute": "Al"}, "method": {"name": "r²SCAN supercell, relaxed in a fixed cell and corrected for its strain", "program": "our DFT code", "known_error": "In pure non-magnetic metals, plain r²SCAN missed 22 measured heats of solution by 0.13 eV on average and up to 0.5, 32 changes of volume by 0.6 Å³ and up to 3.8, with transition metals' the worst, and 18 bindings with a vacancy by 0.07 eV and up to 0.2, and all three heats at saturation were 0.3 to 0.7 eV too high; no compound was checked."}, "notes": ["One atom of Al took the place of one of Si or Pt in a supercell of 48 atoms that repeats every 9.9 Å, and the atoms were relaxed in the fixed cell. Each of two unlike sites was calculated.", "No site between the atoms was calculated. Each relaxation kept its starting symmetry, so a lower form with less would have been missed. Zero-point motion and the entropy of vibrations are left out.", "The values leave out spin–orbit coupling."], "structure": {"cell": {"a": 3.945, "c": 5.952}, "sites": [["Pt", "4d", 0, 0.5, 0.25], ["Si", "2a", 0, 0, 0]], "relaxed_in": "r²SCAN", "starting_structure": "a measured one from the Crystallography Open Database"}, "values": {"replaces": "Si", "heat_of_solution_from_its_element_eV": -2.43, "chemical_potential_of_the_replaced_atom_for_that_heat_from_its_element_eV": -1.88, "heat_of_solution_at_saturation_eV": 0.0, "change_of_volume_Å3_per_solute_atom": 1.6}, "ground_state": {"method": "r²SCAN", "program": "our DFT code", "energy_above_hull_meV_per_atom": 0, "magnetic_order": "none"}, "repeats": [{"of": "a solute", "report": ["Al as a solute, by VASP in r²SCAN, with the atoms where our DFT code left them, and our DFT code's values in brackets: its heat of solution is −2.46 eV (−2.43), its heat at saturation is −0.03 eV (0.00) and it changes the volume by 1.7 Å³ (1.6).", "Only the sites that gave those values were repeated. The repeat keeps the first calculation's atoms and supercell, so it doesn't show whether a lower form was missed, or test the supercell's size. It takes the first calculation's corrections for finer k-points and for the cell's swelling, its bulk modulus, and its chemical potentials as counted from the elements."], "run_times": {"this_calculation": ["Our DFT code, r²SCAN single point (3 atoms, 432 k-points): 3 s on 4 vCPUs (Intel Xeon 6975P-C)."]}}], "notes_on_the_results": {"notes": ["Its heat of solution on Si is −2.43 eV, counted from fcc Al (space group Fm-3m), so dissolving it gives off heat. That is for the growth of the host that favours the solute most, with a chemical potential, counted from the element at 0 K, of −1.88 eV for Si, in equilibrium with solid Pt₅Si₂ from our own calculations. It would be 0.36 eV on Pt, in the growth that favours each. So those differences aren't site preferences. In a growth in which the host is poorest in Si, the Al prefers the site of Si to that of Pt by 3.50 eV. In a growth in which the host is poorest in Pt, the Al prefers the site of Si to that of Pt by 1.37 eV. At saturation the heat on Si is 0.00 eV, with chemical potentials, counted from the elements at 0 K, of −1.58 eV for Al and −1.03 eV for Si, in equilibrium with solid Pt₄AlSi (structure by analogy). That heat depends on how stable solid Pt₄AlSi really is, for which only a predicted structure was used. With little or no cost even then, it may dissolve far beyond the dilute limit, or form a compound that isn't listed.", "Relaxing moves the nearest atoms: 8 Pt by 0.04 Å outwards on average. By the cell's stress and the host's bulk modulus, each atom of Al would swell the crystal by 1.6 Å³, or 10% of a mean atom's volume. No moment was put on the solute."]}, "run_times": {"this_property": ["Our DFT code, r²SCAN single point, 7 runs: from 9 s (3 atoms, 3,072 k-points) to 91 s (48 atoms, 192 k-points) on 16 vCPUs (AMD EPYC), summing to 4.4 min.", "Our DFT code, r²SCAN relaxation in a fixed cell, 4 runs (48 atoms, 3×3×3 k-mesh): from 20 s (4 steps) to 40 s (5 steps) on 16 vCPUs (AMD EPYC), summing to 1.8 min.", "Its runs, timed or not, include those on the perfect crystal, but not any shared ones behind its elements' energies and its competing phases."]}}